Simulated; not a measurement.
{"formula": "ZrRh", "space_group": "Pnma", "property": "dilute substitutional solute", "of": {"solute": "Al"}, "method": {"name": "r²SCAN supercell, relaxed in a fixed cell and corrected for its strain", "program": "dft", "known_error": "In pure non-magnetic metals, plain r²SCAN missed 22 measured heats of solution by 0.13 eV on average and up to 0.5, 32 changes of volume by 0.6 Å³ and up to 3.8, with transition metals' the worst, and 18 bindings with a vacancy by 0.07 eV and up to 0.2, and all three heats at saturation were 0.3 to 0.7 eV too high; no compound was checked."}, "notes": ["One atom of Al took the place of one of Zr or Rh in a supercell of 64 atoms that repeats every 10.9 Å, and the atoms were relaxed in the fixed cell. Each of two unlike sites was calculated."], "structure": {"cell": {"a": 6.147, "b": 4.475, "c": 5.261}, "sites": [["Zr", "4c", 0.1764, 0.25, 0.1409], ["Rh", "4c", 0.0467, 0.25, 0.67]], "relaxed_in": "r²SCAN", "starting_structure": "a calculated one from the Materials Project"}, "values": {"replaces": "Zr", "heat_of_solution_from_its_element_eV": -0.42, "chemical_potential_of_the_replaced_atom_for_that_heat_from_its_element_eV": -0.84, "replaces_at_saturation": "Rh", "heat_of_solution_at_saturation_eV": 0.8, "change_of_volume_Å3_per_solute_atom": -7.0}, "ground_state": {"method": "r²SCAN", "program": "dft", "energy_above_hull_meV_per_atom": 0, "magnetic_order": "none"}, "notes_on_the_results": {"notes": ["Its heat of solution on Zr is −0.42 eV, counted from fcc Al (space group Fm-3m), so dissolving it gives off heat. That is for the growth of the host that favours the solute most, with a chemical potential, counted from the element at 0 K, of −0.84 eV for Zr, in equilibrium with solid Zr₃Rh₄ from Alexandria. The heat would be −0.33 eV on Rh, in the growth that favours each. So those differences needn't be site preferences. The Al prefers the site of Zr to that of Rh by 0.91 eV where the host is grown poorest in Zr, and the site of Rh to that of Zr by 0.73 eV where it is poorest in Rh. At saturation the heat on Rh is 0.80 eV, with chemical potentials, counted from the elements at 0 K, of −1.01 eV for Al and −1.60 eV for Rh, in equilibrium with solid ZrRhAl (structure by analogy) and solid Zr₄Al₃ from the Materials Project. That heat depends on how stable solid ZrRhAl really is, for which only a predicted structure was used. The higher the heat at saturation, the less dissolves.", "With the Al on Zr, relaxing moves the nearest atoms: 7 Rh by 0.04 Å inwards on average. The Al ends 0.05 Å off the site, and as nearest neighbours has 7 Rh at 2.64 to 2.83 Å. By the cell's stress and the host's bulk modulus, each atom of Al would shrink the crystal by 7.0 Å³, or 39% of a mean atom's volume. For the fixed cell's strain, 0.01 eV has been taken off its energy there. This state has no moments, and no run started with one on the solute.", "On Rh the Al would change the volume by +3.9 Å³, and has 3 Rh at 2.73 to 3.03 Å and 7 Zr at 2.80 to 2.91 Å.", "No site between the atoms was calculated. Each cell was relaxed again after the Al had been pushed 0.3 Å off its place, so that no symmetry could hold it. That gained no more than 0.02 eV. A lower form may still have been missed. Zero-point motion and the entropy of vibrations are left out."]}, "run_times": {"this_property": ["Choice of a supercell: 2 s on 16 vCPUs (AMD EPYC).", "r²SCAN single point, 7 runs: from 13 s (8 atoms, 1,512 k-points) to 4.9 min (64 atoms, 189 k-points) on 16 vCPUs, summing to 13 min.", "r²SCAN relaxation in a fixed cell, 6 runs (64 atoms, 16 k-points): from 49 s (4 steps) to 97 s (6 steps) on 16 vCPUs (AMD EPYC), summing to 7.2 min.", "Together these used 5.3 vCPU-hours.", "Its runs, timed or not, include those on the perfect crystal, but not any shared ones behind its elements' energies and its competing phases."]}}